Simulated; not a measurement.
{"formula": "ZrGeF6", "space_group": "Fm-3m", "property": "surface energy and band edges", "of": {"face": "(1 1 1)", "termination": "half a plane of Ge, with 3 F at 1.29 Å beneath it as cut"}, "method": {"name": "r²SCAN on a slab", "program": "dft"}, "notes": ["The cut leaves half of one plane on each side, and a face that ends in a whole plane can have very different values.", "The cut breaks 9.6 Ge–F (2.24 Å) bonds per nm², for the two new faces together.", "The slab is bare and stoichiometric. A learned potential (PET-OMat) chose its cut and starting positions, from which r²SCAN relaxed it, with its middle held.", "The remaining notes are on the crystal's structure and ground state.", "The gap of a halide in r²SCAN is typically 25 to 35% too narrow, by our tests."], "caution": "Some of these results are doubtful; see the notes after them.", "structure": {"cell": {"a": 8.504}, "sites": [["Zr", "4a", 0, 0, 0], ["Ge", "4b", 0.5, 0.5, 0.5], ["F", "24e", 0.2371, 0, 0]], "relaxed_in": "r²SCAN", "starting_structure": "a calculated one from the Alexandria database", "slab": {"atoms": 48, "thickness_A": 14.7, "surface_cell": {"a": 6.01, "b": 10.42, "gamma": 90.0}}}, "values": {"surface_energy_J_per_m2": null, "ionisation_energy_eV": null, "electron_affinity_eV": null}, "ground_state": {"method": "r²SCAN", "program": "dft", "energy_above_hull_meV_per_atom": 119, "magnetic_order": "none"}, "notes_on_the_results": {"notes": ["More than 3.5 Å below the face, neighbouring atoms move 0.6 Å against each other as the slab relaxes, so it may no longer be a piece of this crystal. So its figures are unreliable, and none is given as a value.", "The remaining notes are on the crystal's structure and ground state.", "Another structure of this formula, one built by analogy with a form of ZrSnF₆, in space group P2/c, lies 106 meV per atom below the crystal."], "on_the_method": {"known_error": "None applies, since it gives no value."}}, "run_times": {"this_property": ["The learned potential PET-OMat, first guess at the structure, which DFT may not use (8 atoms): 9 s on 4 vCPUs (AMD EPYC).", "The learned potential PET-OMat, screening and relaxations of candidate slabs, 3 runs (at most 128 atoms): from 74 s (1 face) to 4.6 min (7 faces) on 16 vCPUs, summing to 7.6 min.", "r²SCAN relaxation in a fixed cell, 5 runs (cell with vacuum): from 13 s (24 atoms, 9 k-points, 5 steps) to 52 s (48 atoms, 6 k-points, 8 steps) on 16 vCPUs, summing to 2.4 min.", "r²SCAN single point, 5 runs: from 13 s (8 atoms, 96 k-points) to 76 s (40 atoms, 16 k-points, cell with vacuum) on 4 vCPUs (Intel Xeon), summing to 2.6 min.", "r²SCAN single point, 3 runs (cell with vacuum): from 22 s (48 atoms, 9 k-points) to 34 s (72 atoms, 9 k-points) on 16 vCPUs (Intel Xeon), summing to 82 s.", "r²SCAN single point with band energies, 2 runs (cell with vacuum): 24 s (40 atoms, 16 k-points, bands at 10 k-points) and 3.1 min (72 atoms, 9 k-points, bands at 15 k-points) on 16 vCPUs (Intel Xeon).", "r²SCAN single point with band energies, 2 runs (8 atoms, bands at 1 k-point): 5 s (3×3×3 k-mesh) and 8 s (4×4×4 k-mesh) on 4 vCPUs (Intel Xeon).", "HSE06 single point with band energies (8 atoms, 3×3×3 k-mesh, bands at 1 k-point): 8 s on 16 vCPUs (Intel Xeon).", "Together these used 4.2 vCPU-hours.", "These runs were for 3 cuts of its faces together."]}}